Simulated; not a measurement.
{"series": "cyclo[C(CCH2)CCHCHCH]* → cyclo[C(CCH)CCHCHCH]* + H*, on the clean faces of conductors", "what_changes": "the face", "about": "These values are gathered from the members' own records, and the series may have further members that aren't given here. A pair of members is compared in the methods that have both. The methods disagree on it if two put it in opposite orders, each by more than any stated margin, and it's otherwise too close to tell if one is within that margin. Signs are counted likewise. A percentage is null where the mean size is within the margin. Agreement between methods doesn't show that they're right.", "quantities": [{"quantity": "the reaction's energy, in eV", "methods_and_checks": ["Plane-wave PAW DFT. rev-vdW-DF2 made the structures and vibrations, from starts that learned potentials proposed, and r²SCAN+rVV10, optB88-vdW and RPBE are single points on those structures. optB88-vdW is close kin to rev-vdW-DF2, so their agreement shows little, and RPBE has no dispersion, so it binds large fragments too weakly. A star marks what is adsorbed. Each fragment is alone in its cell on a clean face, where a film that grows is crowded and rough. Energies are electronic, with no zero-point energy unless they say so. Against 9 binding energies of H, O and small molecules on Ru, Rh and Ir, derived from measurements, the mean absolute error was 0.33 eV (29% of the mean size) in rev-vdW-DF2, 0.49 (43%) in r²SCAN+rVV10, 0.33 (29%) in optB88-vdW and 0.29 (25%) in RPBE. In rev-vdW-DF2, all of them were too strong. RPBE's error is mostly that of NH₃ and two alkanes, which it binds too weakly or not at all. In rev-vdW-DF2, 7 differences between them of over 0.2 eV (0.61 on average) were 25% off, and 100% had the right sign. So rev-vdW-DF2 missed our pass mark (0.2 eV and 25%, with differences under 50% off and 85% right in sign). Trends between faces are barely tested. No measured case had a halogen, a precursor or a large ligand, or was on Mo or a compound."], "members": [{"member": "NiAl(110)", "rev-vdW-DF2": 0.31, "r²SCAN+rVV10": 0.16, "optB88-vdW": 0.37, "RPBE": 0.18}, {"member": "NiSi(111)", "rev-vdW-DF2": -0.3, "r²SCAN+rVV10": -0.34, "optB88-vdW": -0.38, "RPBE": -0.46}], "agreement": {"margin": 0.05, "all methods but RPBE": {"on_each_member's_sign": {"agree": 2, "disagree": 0}, "on_each_pair's_order": {"agree": 1, "disagree": 0}}, "all methods": {"on_each_member's_sign": {"agree": 2, "disagree": 0}, "on_each_pair's_order": {"agree": 1, "disagree": 0}}, "r²SCAN+rVV10 against rev-vdW-DF2": {"on_each_member's_sign": {"agree": 2, "disagree": 0}, "on_each_pair's_order": {"agree": 1, "disagree": 0}, "mean_difference": -0.095, "mean_absolute_difference_as_percent_of_the_mean_size": 31.1, "mean_absolute_difference_in_changes_between_members_as_percent_of_their_mean_size": 18.0}, "optB88-vdW against rev-vdW-DF2": {"on_each_member's_sign": {"agree": 2, "disagree": 0}, "on_each_pair's_order": {"agree": 1, "disagree": 0}, "mean_difference": -0.01, "mean_absolute_difference_as_percent_of_the_mean_size": 23.0, "mean_absolute_difference_in_changes_between_members_as_percent_of_their_mean_size": 23.0}, "RPBE against rev-vdW-DF2": {"on_each_member's_sign": {"agree": 2, "disagree": 0}, "on_each_pair's_order": {"agree": 1, "disagree": 0}, "mean_difference": -0.145, "mean_absolute_difference_as_percent_of_the_mean_size": 47.5, "mean_absolute_difference_in_changes_between_members_as_percent_of_their_mean_size": 4.9}}}, {"quantity": "the barrier, as the rise from the reactants to the highest of them, the top and the products, in eV", "methods_and_checks": ["Plane-wave PAW DFT. rev-vdW-DF2 made the structures and vibrations, from starts that learned potentials proposed, and r²SCAN+rVV10, optB88-vdW and RPBE are single points on those structures. optB88-vdW is close kin to rev-vdW-DF2, so their agreement shows little, and RPBE has no dispersion, so it binds large fragments too weakly. A star marks what is adsorbed. Each fragment is alone in its cell on a clean face, where a film that grows is crowded and rough. Energies are electronic, with no zero-point energy unless they say so. Against 15 barriers of small molecules on Ru, Rh, Ir and NiAl, derived from measurements (three are those of functionals that match molecular beams, one of them RPBE), the mean absolute error was 0.41 eV (46% of the mean size) in rev-vdW-DF2, 0.50 (55%) in r²SCAN+rVV10, 0.35 (39%) in optB88-vdW and 0.16 (18%) in RPBE. On average rev-vdW-DF2 put the 7 from the gas 0.56 eV (77%) too low, the 5 splittings on the surface 0.29 eV (31%) too low and the 3 recombinations 0.28 eV (22%) too high. In rev-vdW-DF2, 29 differences between them of over 0.2 eV (0.87 on average) were 58% off, and 86% had the right sign. So rev-vdW-DF2 missed our pass mark (0.2 eV and 25%, with differences under 50% off and 85% right in sign). RPBE met it. Trends between faces are barely tested. No measured case had a halogen, a precursor or a large ligand, or was on Mo or a silicide."], "members": [{"member": "NiAl(110)", "rev-vdW-DF2": 1.01, "r²SCAN+rVV10": 1.03, "optB88-vdW": 1.03, "RPBE": 0.89}, {"member": "NiSi(111)", "rev-vdW-DF2": 1.07, "r²SCAN+rVV10": 1.22, "optB88-vdW": 1.1, "RPBE": 0.92}], "agreement": {"margin": 0.05, "all methods but RPBE": {"on_each_member's_sign": {"agree": 2, "disagree": 0}, "on_each_pair's_order": {"agree": 1, "disagree": 0}}, "all methods": {"on_each_member's_sign": {"agree": 2, "disagree": 0}, "on_each_pair's_order": {"agree": 0, "disagree": 0, "too_close_to_tell": 1}}, "r²SCAN+rVV10 against rev-vdW-DF2": {"on_each_member's_sign": {"agree": 2, "disagree": 0}, "on_each_pair's_order": {"agree": 1, "disagree": 0}, "mean_difference": 0.085, "mean_absolute_difference_as_percent_of_the_mean_size": 8.2, "mean_absolute_difference_in_changes_between_members_as_percent_of_their_mean_size": 216.7}, "optB88-vdW against rev-vdW-DF2": {"on_each_member's_sign": {"agree": 2, "disagree": 0}, "on_each_pair's_order": {"agree": 1, "disagree": 0}, "mean_difference": 0.025, "mean_absolute_difference_as_percent_of_the_mean_size": 2.4, "mean_absolute_difference_in_changes_between_members_as_percent_of_their_mean_size": 16.7}, "RPBE against rev-vdW-DF2": {"on_each_member's_sign": {"agree": 2, "disagree": 0}, "on_each_pair's_order": {"agree": 0, "disagree": 0, "too_close_to_tell": 1}, "mean_difference": -0.135, "mean_absolute_difference_as_percent_of_the_mean_size": 13.0, "mean_absolute_difference_in_changes_between_members_as_percent_of_their_mean_size": 50.0}}}]}